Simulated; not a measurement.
{"material": "amorphous Al₅₃Y₄₇ oxynitride with 39% N", "nominal_atomic_percent": {"Al": 23.5, "N": 21.71, "O": 33.95, "Y": 20.84}, "how_its_cells_were_made": "The learned potential PET-MAD-S 1.6 cooled 6 melts of about 97 atoms (starting temperature 3400 to 4200 K) at 74 to 93 K/ps, with its pressure corrected to DFT's, to 45% of their starting temperature, and then to 300 K in a few ps. VASP, in r²SCAN+rVV10 without spin, then relaxed each glass's atoms and volume at 0 K. Springs kept the hot anions from pairing. So fast a quench leaves more disorder than a real glass has, and the composition may really crystallise or unmix.", "cell": "Number 4 of 6. One cell's values scatter about the glass's.", "atoms_in_the_cell": {"Al": 23, "N": 21, "O": 33, "Y": 20}, "structure": {"method": "A learned potential's quench, last relaxed in r²SCAN+rVV10 by our DFT code.", "cubic_cell_side_angstrom": 10.789, "positions_angstrom": {"Al": [[8.86, 1.2, 1.86], [3.23, 1.34, 6.77], [5.59, 10.73, 8.1], [3.32, 4.92, 7.38], [5.05, 8.36, 10.53], [4.61, 10.23, 1.87], [4.84, 5.17, 10.21], [3.47, 9.09, 8.18], [2.2, 8.91, 0.2], [8.83, 7.66, 8.56], [5.18, 5.52, 4.32], [7.59, 6.69, 10.7], [9.26, 4.55, 9.13], [7.96, 9.62, 6.29], [7.61, 6.83, 5.62], [6.82, 2.6, 10.36], [0.87, 7.49, 7.06], [3.5, 1.17, 4.29], [9.64, 1.73, 10.01], [0.79, 3.34, 0.43], [1.96, 9.39, 5.53], [1.2, 0.82, 0.98], [10.47, 7.29, 4.3]], "N": [[0.06, 4.67, 10.17], [1.02, 7.55, 0.77], [7.34, 1.87, 1.19], [9.09, 10.78, 9.59], [4.8, 4.98, 8.46], [1.69, 5.84, 7.41], [2.29, 2.22, 0.44], [8.39, 3.03, 9.54], [3.36, 8.19, 9.79], [6.16, 1.49, 9.01], [0.32, 8.46, 5.48], [3.75, 0.13, 8.1], [4.83, 0.11, 3.56], [4.14, 5.09, 5.74], [8.09, 6.16, 1.51], [6.51, 10.68, 6.52], [7.86, 7.96, 7.04], [2.97, 3.01, 7.56], [2.25, 0.41, 5.47], [5.83, 8.87, 1.35], [10.39, 1.89, 0.91]], "O": [[8.23, 6.03, 9.16], [6.2, 7.12, 4.42], [5.61, 3.81, 0.29], [9.05, 1.36, 3.65], [6.21, 4.17, 3.8], [3.3, 5.28, 0.23], [1.91, 8.95, 7.34], [1.13, 10.26, 10.54], [9.58, 4.43, 7.39], [9.03, 6.38, 4.74], [4.6, 1.86, 5.6], [1.2, 4.16, 2.0], [7.79, 9.46, 4.5], [7.51, 2.62, 5.97], [2.75, 2.67, 3.61], [6.96, 5.4, 6.36], [3.04, 9.36, 1.67], [5.84, 6.7, 10.29], [9.88, 8.16, 2.86], [8.62, 10.19, 1.79], [9.41, 4.04, 3.05], [0.38, 3.53, 5.29], [5.87, 9.29, 9.21], [4.55, 8.29, 7.02], [4.74, 0.51, 0.48], [3.08, 8.45, 4.51], [9.39, 10.67, 6.49], [0.72, 0.24, 2.62], [0.95, 6.27, 3.65], [3.82, 5.59, 3.09], [8.33, 8.24, 10.23], [10.76, 1.78, 8.55], [10.56, 7.92, 8.45]], "Y": [[3.51, 3.64, 1.75], [7.44, 4.05, 2.08], [7.01, 10.53, 0.03], [10.39, 5.78, 1.77], [2.61, 7.41, 2.65], [2.25, 4.7, 4.66], [7.53, 8.11, 2.66], [0.33, 2.5, 3.33], [5.1, 9.09, 5.08], [10.06, 9.14, 0.52], [3.87, 1.74, 9.67], [5.59, 3.59, 6.7], [10.0, 10.15, 4.06], [8.92, 4.18, 5.33], [6.68, 1.13, 4.53], [8.12, 1.47, 7.74], [0.07, 10.42, 8.17], [0.76, 3.54, 7.52], [5.87, 6.85, 7.89], [1.73, 6.24, 9.81]]}}, "density": {"method": "The volume that VASP's r²SCAN+rVV10 gave after the learned potential's quench.", "known_error": "It was 4% from the measured density (root mean square) in 45 oxide glasses and dense films.", "g_per_cm3": 4.26}, "thermal_conductivity": {"method": "Calculated by the harmonic theory of Allen and Feldman, in r²SCAN+rVV10 without spin, by our plane-wave PAW DFT code. That relaxed the cell's atoms again at its volume, to 0.003 eV/Å, and found its force constants by perturbation theory, at 500 eV and Γ. They were interpolated to 4×4×4 wavevectors, with the long-ranged forces of the Born charges. A mode's diffusivity sums its couplings to the others by the heat flux, and we gave that sum's delta function a Gaussian's standard deviation of 1.3 meV, which is four spacings of the lower half of the modes. The modes have Bose–Einstein statistics, and the structure is frozen at every temperature. Anharmonicity, the long free paths of sound waves, any electrons' heat and a film's interfaces are left out.", "known_error": "It usually reads low, and it failed its check on films. For about 55 bulk oxide glasses at room temperature, it gave a median 0.8 of the measured value, and 0.65 to 1.1 for eight in ten. About a quarter of those were measured as diffusivities, which we multiplied by our own heat capacities. For 19 oxide and nitride films the median was 0.8 too, but that range was 0.5 to 1.6, and it predicted the changes between one laboratory's films no better than assuming none. In–Zn and In–Ga–Zn oxides read 0.45 to 0.75, and no oxide of Hf or Zr could be checked. Other temperatures are nearly unchecked, and the cold values can be much lower still, as Si₃N₄'s was at 100 K.", "at_300_k_w_per_m_k": 0.901, "along_x_y_and_z_at_300_k_w_per_m_k": [0.911, 0.917, 0.877], "by_temperature_w_per_m_k": {"100 K": 0.399, "150 K": 0.586, "200 K": 0.727, "250 K": 0.828, "300 K": 0.901, "400 K": 0.993, "500 K": 1.04, "600 K": 1.08}}, "dielectric_response": {"method": "Perturbation theory in r²SCAN+rVV10 by our DFT code, on a shifted 2×2×2 mesh, with the ions' part from the harmonic modes at Γ. One soft mode can dominate that part in a cell.", "known_error": "These weren't themselves checked against measurements. In 356 oxide cells both constants were a median 2% above those of a method in VASP, whose static constant erred by about 25% against measured oxides. That one was 1.6 to 1.8 times too high for five of nine films with much La or Zr, and only 0.4 to 0.6 of the four highest measured constants, those of Nb₂O₅, SrTa₂O₆, LaLuO₃ and a bismuth borate.", "electronic_dielectric_constant": 4.2, "static_dielectric_constant": 15.3, "mean_born_charges_e": {"Al": 2.53, "N": -2.63, "O": -2.32, "Y": 3.67}}, "run_times": ["r²SCAN+rVV10 relaxation, perturbation theory with a field and Allen–Feldman sums in our DFT code (97 atoms): 425 s on 16 vCPUs (AMD EPYC)."]}